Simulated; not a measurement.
{"formula": "Na2Pt3O8", "space_group": "C2/m", "property": "Bader charges", "method": {"name": "r²SCAN, with Bader's analysis of the density", "program": "our DFT code", "known_error": "In our tests on over 100 crystals, our DFT code's and VASP's mean charges of an element differed by 0.01 e in the median, and by about 0.3 e at most, in perchlorates, where our DFT code's match a calculation with all the electrons."}, "notes": ["Sites are numbered by element in the order of the structure's list, and are given only where an element's atoms differ by 0.05 e or more.", "A Bader charge is not an oxidation state: in a salt it's usually smaller, and in an alloy it also counts how the atoms share the space.", "Our own script averages the atoms' charges, and gives any maximum of the density on a bond between two like atoms of a non-metal or metalloid to those atoms.", "The values leave out spin–orbit coupling.", "The remaining notes are on the crystal's structure and ground state.", "The ground state's two gaps alone don't show whether spin–orbit coupling has inverted the bands.", "r²SCAN can choose the wrong magnetic order, or give one to a crystal that really has none."], "caution": "The crystal's structure or ground state is in some doubt; see the notes after the results.", "values": {"mean_charges_e": {"Na": 0.9, "Pt": 1.73, "O": -0.87}, "charges_of_unlike_sites_e": {"O1": -0.88, "O2": -0.81, "O3": -0.9}, "mean_basin_volumes_Å3": {"Na": 8.9, "Pt": 12.7, "O": 14.2}}, "structure": {"cell": {"a": 11.172, "b": 6.182, "c": 5.235, "beta": 109.51}, "sites": [["Na", "4i", 0.2791, 0, 0.849], ["Pt", "2a", 0, 0, 0], ["Pt", "4h", 0, 0.2563, 0.5], ["O", "4i", 0.0957, 0, 0.4058], ["O", "4i", 0.4, 0, 0.5568], ["O", "8j", 0.0991, 0.2239, 0.8891]], "relaxed_in": "r²SCAN", "starting_structure": "a calculated one from the Alexandria database"}, "ground_state": {"method": "r²SCAN", "program": "our DFT code", "energy_above_hull_meV_per_atom": 14, "magnetic_order": "ferromagnetic", "kind_of_order_is_decided_in_this_method": false}, "notes_on_the_results": {"notes": ["The remaining notes are on the crystal's structure and ground state.", "The magnetic order is undecided, since the lowest states are too close to rank with confidence.", "In r²SCAN, a gap as narrow as this crystal's is often half the real one, or less."]}, "run_times": {"this_property": ["Our DFT code, r²SCAN single point with Bader charges (13 atoms, 216 k-points, spin-polarised): 30 s on 16 vCPUs (Intel Xeon)."]}}